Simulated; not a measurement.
{"title": "On ScF₃(100) at its fivefold site, HCl hands one Cl to one Sc atom, and leaves with one of the surface's halogen atoms", "sort": "barrier of a ligand exchange", "process": "A model of a step in thermal atomic layer etching. Materials and reagents are varied systematically, so this pair needn't be a known or workable etch.", "equation": "F* + HCl → Cl* + HF", "notation": "A star marks what is bound to the surface. Each gas is the one written molecule, though some would condense or form dimers, as those of Al and Ga do strongly.", "surface": "ScF₃(100) at its fivefold site. The reacting atom is one of the top Sc atoms, chosen for its low coordination. It starts with 5 F as neighbours, of which no F is terminal. Only paths that hand the ligand to that atom were searched.", "series": [{"series": "On fluorides and fluorinated surfaces, HCl hands one Cl to a metal atom, and leaves with one of the surface's halogen atoms", "what_changes": "the surface", "here": "ScF₃(100) at its fivefold site"}, {"series": "On ScF₃(100) at its fivefold site, a reagent hands one Cl to one Sc atom, and leaves with one of the surface's halogen atoms", "what_changes": "the reagent", "here": "HCl"}, {"series": "On ScF₃(100) at its fivefold site, HL hands one L to one Sc atom, and leaves with one of the surface's halogen atoms", "what_changes": "the ligand L", "here": "Cl"}], "method": {"slab": "The slab was cut from the crystal, at r²SCAN+rVV10's lattice, as a stoichiometric and nonpolar one whose ending the learned potential PET-MAD chose. Both its sides were relaxed in r²SCAN+rVV10 before its lowest atoms were held. For this record DFT relaxed all but the 35 held atoms of the slab's 120 (Sc₃₀F₉₀), in a periodic cell of 12.72 by 12.72 Å at 90° (1.62 nm²) that is 25 Å high.", "dft": "Plane-wave PAW DFT, with a cutoff of 570 eV (around which the plane waves fade out), the Γ point alone, Gaussian smearing of 0.02 eV and a dipole correction. Each gas is one molecule in a box, at the same cutoff. Structures were converged on r²SCAN+rVV10's own forces, to 0.03 eV/Å unless a doubt says otherwise, by our optimiser, in which a learned potential only chooses the next point. Each energy is then a single point with a search for lower electronic states, magnetic ones included. The values in HSE06-D3(BJ), rev-vdW-DF2, RPBE and ωB97M-V are such single points on r²SCAN+rVV10's structures, and not those methods' own minima or saddles. RPBE has no dispersion term, so can put a state that dispersion binds, as it does a large adsorbed molecule, far too high.", "search": "Paths were searched with the potential PET-MAD (PET-MAD-S 1.6, learned from r²SCAN without spin), with D3(BJ) added. From 16 choices of reacting atoms it relaxed 191 poses with the bonds half made, tried to climb from 22 of them to saddles, and drove the bonds from 20 other starts, and found 17 paths, repeats included. The choices were of these sorts: H goes to a bridging F of the same Sc atom; H goes to a terminal F that isn't bonded to that Sc atom. 2 of the lowest paths were then tried in the DFT run that was kept. The record gives one that runs downhill from the gas if there is one, and otherwise the lowest, preferring those without side reactions. Each saddle has a negative curvature in DFT, and was followed down on both sides. A lower path, or another reaction altogether, may exist. Any barrier between the gas and the path's start wasn't searched for in DFT. Where a path's products lie above its saddle, it was ranked mostly by their energy in the potential. The potential also searched for deeper bound states, from about 30 starts in which the ligand had already passed.", "zero_point_terms": "They are harmonic, from the vibrations of 14 atoms at and around the reacting bonds, with all the others held.", "warnings": "The optimiser's points go through the program's interface for dynamics, which can warn of a trajectory's energy whenever the search jumps to an unrelated structure. A real change of electronic state at a given structure shows against its single point, and is then listed as a doubt."}, "known_errors": ["This sort missed our check against the temperatures at which chlorosilanes begin to exchange Cl for F on fluoride powders, which tests only an order. Over 14 cases, the path's highest point over the free reagent in r²SCAN+rVV10 put 16 of 22 like pairs (73%) in the measured order, where the mark was 75% and chance gives 50%. No other reagent or sort of surface was tested. Si(CH₃)₄, which doesn't react, lay above SiCl₄ on 5 of the 5 fluorides that have both values, where the mark was 5 of 6. No single step's measured barrier was found.", "A search with twice the effort and another seed led DFT to a highest saddle or a product over 0.1 eV lower in 8 of 28 repeated cases (by up to 1.19 eV), and to another sort of outcome in 3. On bare oxides alone, it found a lower one in 4 of 7. A finer k-mesh changed 14 cases' energies by 0.003 eV on average (0.4% of their mean size), and by at most 0.01.", "Molecules and crystals passed our check of the changes between like cases, against measured or tabulated enthalpies, which include the vibrations that these energies lack. r²SCAN+rVV10's mean errors, with their shares of the enthalpies' mean size, were 0.17 eV (5%) for 19 sublimations of halides, 0.10 eV (9%) for 13 gaseous dimers and adducts, 0.31 eV (33%) for 9 gas reactions that each exchange two to four F for Cl (half of it from InF₃ alone) and 0.33 eV (35%) for 4 reactions that form gaseous acetylacetonates. In the first two groups its values mostly lie above the enthalpies. On r²SCAN+rVV10's structures the four shares were 4, 8, 50 and 52% in HSE06-D3(BJ); 11, 10, 39 and 46% in rev-vdW-DF2; 43, 42, 41 and 53% in RPBE; 4, 5, 35 and 24% in ωB97M-V.", "Energies are electronic ones, extrapolated to no smearing, with no zero-point, thermal or entropy terms and no spin–orbit coupling. They hold for this slab and coverage, and the slab's size wasn't varied for this case."], "doubts": ["Some of these results are doubtful; see the notes after them."], "reacting_bonds": {"site_and_mechanism": "H goes to a terminal F that isn't bonded to that Sc atom", "bonds_to_form": ["Cl122–Sc23", "H121–F112"], "bonds_to_break": ["H121–Cl122"], "bonds_free_to_break_or_stay": ["F112–Sc24"]}, "outcome": "One saddle was found on the path. This path's largest rise is from the path's start to the products apart. Off this path, a larger rise is the leaving molecule's desorption (with any later settling of the surface), after the exchange, from the most strongly bound state that a separate search found.", "values": [{"quantity": "barrier, for a later part of the step"}, {"quantity": "saddle's energy from the gas, for a later part of the step"}, {"quantity": "reverse barrier, for a part of the step"}, {"quantity": "largest rise", "definition": "Each method's own largest rise from one state to a later one, between the reactants and the products, among the path's states that it calculated. In r²SCAN+rVV10 it's from the path's start to the products apart.", "eV": {"r²SCAN+rVV10": 1.05, "HSE06-D3(BJ)": 0.98, "rev-vdW-DF2": 0.96, "RPBE": 0.73, "ωB97M-V": 0.88}, "agreement": "The slab's 4 methods with dispersion span 0.17 eV, or 16% of r²SCAN+rVV10's value.", "zero_point_term_to_add_eV": {"r²SCAN+rVV10": 0.01}}, {"quantity": "reaction energy", "definition": "The energy of the products apart less that of the reactants apart. It's negative where the step releases energy. The surface after was relaxed from this path's end, and may not be in its lowest form.", "eV": {"r²SCAN+rVV10": 0.04, "HSE06-D3(BJ)": 0.04, "rev-vdW-DF2": 0.13, "RPBE": 0.32, "ωB97M-V": -0.01}, "agreement": "The slab's 4 methods with dispersion lie on both sides of zero, and span 0.14 eV. RPBE, without dispersion, has the same sign as r²SCAN+rVV10.", "zero_point_term_to_add_eV": {"r²SCAN+rVV10": 0.05}}, {"quantity": "reaction energy before anything leaves", "definition": "The energy of the path's end less that of the reactants apart.", "eV": {"r²SCAN+rVV10": -0.54, "HSE06-D3(BJ)": -0.48, "rev-vdW-DF2": -0.34, "RPBE": 0.28, "ωB97M-V": -0.43}, "agreement": "The slab's 4 methods with dispersion agree on the sign, and span 0.20 eV, or 37% of r²SCAN+rVV10's value. RPBE, without dispersion, has the opposite sign to r²SCAN+rVV10.", "zero_point_term_to_add_eV": {"r²SCAN+rVV10": 0.1}}, {"quantity": "desorption energy of what leaves", "definition": "The energy of the products apart less that of the path's end. It includes the surface's relaxation afterwards, and no barrier to it was searched for.", "eV": {"r²SCAN+rVV10": 0.59, "HSE06-D3(BJ)": 0.52, "rev-vdW-DF2": 0.47, "RPBE": 0.04, "ωB97M-V": 0.42}, "agreement": "The slab's 4 methods with dispersion agree on the sign, and span 0.17 eV, or 29% of r²SCAN+rVV10's value. RPBE, without dispersion, has the same sign as r²SCAN+rVV10.", "zero_point_term_to_add_eV": {"r²SCAN+rVV10": -0.05}}, {"quantity": "energy of the deepest bound state that a separate search found", "definition": "From the reactants apart. The potential proposed it, and DFT relaxed it. The way into it wasn't calculated. In it the exchange is done, and the molecule that is to leave is still adsorbed. It has the bonds Sc23–Cl122 2.65, Sc24–Cl122 2.53, Sc25–F112 2.08, F111–H121 1.25 and F112–H121 1.06 Å.", "eV": {"r²SCAN+rVV10": -1.36, "HSE06-D3(BJ)": -1.21, "rev-vdW-DF2": -1.08, "RPBE": -0.47, "ωB97M-V": -1.36}, "agreement": "The slab's 4 methods with dispersion agree on the sign, and span 0.28 eV, or 21% of r²SCAN+rVV10's value. RPBE, without dispersion, has the same sign as r²SCAN+rVV10."}, {"quantity": "rise from that state", "definition": "The energy of the leaving gas and the surface after the step, less that state's. It is the leaving molecule's desorption (with any later settling of the surface), after the exchange, from the most strongly bound state that a separate search found. It matters only if the molecule reaches that state. The other values count from the path's own states.", "eV": {"r²SCAN+rVV10": 1.4, "HSE06-D3(BJ)": 1.25, "rev-vdW-DF2": 1.22, "RPBE": 0.8, "ωB97M-V": 1.34}, "agreement": "The slab's 4 methods with dispersion span 0.18 eV, or 13% of r²SCAN+rVV10's value."}], "notes": ["The potential also found a route to the products apart with no saddle, whose top it puts at +0.1 eV, so the gas may be able to leave without crossing this one.", "The bond H121–F112 is already made at the path's start, so the reagent is chemically bound there, and any barrier to that bond's forming is unknown.", "The first search's path had its top at -0.29 eV from the reactants apart in r²SCAN+rVV10, and a saddle at which none of the step's bonds was clearly changing. So the search was repeated from another seed. That gave a path whose saddles and end reach -0.29 eV, and whose reaction energy is +0.04 eV. It may have had no saddle, or a higher start. It was less sound or not clearly better, so this record gives the first. The first's reaction energy is +0.04 eV.", "No rate is given, since the barrier or the vibrations that were calculated don't support one."], "states": {"about": "All of these are r²SCAN+rVV10's, unless a key names another method. An atom's number is its place in the cell, and a bonded neighbour is any atom within about 1.3 times the sum of the covalent radii, which at a saddle can be a mere contact. Energies count from the surface before the step, with any arriving gas far away. An imaginary wavenumber is from DFT's curvature along a direction that the optimiser's model gave, so its size is a lower limit. Stiff vibrations are the harmonic ones above 1300 cm⁻¹, of the atoms around the reacting bonds alone. A slab's gap and edges are those of the whole thin slab at its k-points, surface states and underside included, so they aren't the material's own. Where a molecule has no bound empty level, its LUMO is a state of its box. The dipole is the whole cell's, and is positive where its positive end is on top.", "in_order": [{"state": "the surface before the step", "is": "a minimum", "lengths_Å": {"F112–Sc24": 1.83}, "bonded_neighbours_Å": {"Sc23": "F70 1.92, F97 1.98, F98 1.99, F99 1.99, F92 1.99", "Sc24": "F112 1.83, F101 2.07, F94 2.07, F99 2.07, F100 2.07, F73 2.15", "F112": "Sc24 1.83"}, "bader_charges_e": {"Sc23": 2.27, "Sc24": 2.25, "F112": -0.69}, "gap_eV": {"r²SCAN+rVV10": 5.96, "HSE06-D3(BJ)": 7.66}, "band_edges_from_the_vacuum_eV": {"r²SCAN+rVV10": {"highest_filled": -10.08, "lowest_empty": -4.12}, "HSE06-D3(BJ)": {"highest_filled": -11.18, "lowest_empty": -3.52}}, "dipole_e_Å": 0.01}, {"state": "the arriving gas", "is": "a molecule of HCl", "lengths_Å": {"H121–Cl122": 1.28}, "stiff_vibrations_per_cm": [2969], "bonded_neighbours_Å": {"H121": "Cl122 1.28", "Cl122": "H121 1.28"}, "bader_charges_e": {"H121": 0.29, "Cl122": -0.29}, "homo_lumo_gap_eV": {"r²SCAN+rVV10": 7.77, "HSE06-D3(BJ)": 8.29}}, {"state": "the path's start", "is": "a minimum", "energy_eV": -1.01, "lengths_Å": {"Cl122–Sc23": 2.53, "H121–F112": 1.14, "H121–Cl122": 1.56, "F112–Sc24": 2.02}, "bonded_neighbours_Å": {"Sc23": "F70 2.00, F97 2.01, F98 2.01, F92 2.01, F99 2.07, Cl122 2.53", "Sc24": "F99 2.00, F112 2.02, F73 2.03, F94 2.03, F100 2.04, F101 2.05", "F112": "H121 1.14, Sc24 2.02", "H121": "F112 1.14, Cl122 1.56", "Cl122": "H121 1.56, Sc23 2.53"}, "bader_charges_e": {"Sc23": 2.25, "Sc24": 2.29, "F112": -0.73, "H121": 0.61, "Cl122": -0.6, "sum over the atoms from the gas": 0.01}, "gap_eV": {"r²SCAN+rVV10": 4.81, "HSE06-D3(BJ)": 6.14}, "dipole_e_Å": 0.11}, {"state": "the saddle", "is": "a saddle", "energy_eV": -0.29, "lengths_Å": {"Cl122–Sc23": 2.53, "H121–F112": 0.93, "H121–Cl122": 3.4, "F112–Sc24": 2.37}, "angles_deg": {"H121–Cl122–Sc23": 143, "Cl122–H121–F112": 50, "Sc24–F112–H121": 117}, "imaginary_wavenumber_per_cm": 220, "stiff_vibrations_per_cm": [3983], "bonded_neighbours_Å": {"Sc23": "F70 1.99, F98 2.01, F92 2.01, F97 2.05, F99 2.09, Cl122 2.53", "Sc24": "F99 2.02, F100 2.03, F94 2.04, F73 2.06, F101 2.16, F112 2.37, Cl122 2.63", "F112": "H121 0.93, Sc24 2.37", "H121": "F112 0.93", "Cl122": "Sc23 2.53, Sc24 2.63"}, "bader_charges_e": {"Sc23": 2.25, "Sc24": 2.26, "F112": -0.73, "H121": 0.75, "Cl122": -0.69}, "gap_eV": {"r²SCAN+rVV10": 4.86, "HSE06-D3(BJ)": 6.17}, "dipole_e_Å": 0.46}, {"state": "the path's end", "is": "a minimum", "energy_eV": -0.54, "lengths_Å": {"Cl122–Sc23": 2.57, "H121–F112": 1.09, "H121–Cl122": 4.3, "F112–Sc24": 2.04}, "stiff_vibrations_per_cm": [1705], "bonded_neighbours_Å": {"Sc23": "F70 1.98, F97 2.00, F92 2.01, F98 2.01, F99 2.07, Cl122 2.57", "Sc24": "F99 1.98, F112 2.04, F94 2.04, F100 2.04, F73 2.05, Cl122 2.48", "F112": "H121 1.09, Sc24 2.04", "H121": "F112 1.09, F101 1.17", "Cl122": "Sc24 2.48, Sc23 2.57"}, "bader_charges_e": {"Sc23": 2.25, "Sc24": 2.24, "F112": -0.76, "H121": 0.75, "Cl122": -0.68}, "gap_eV": {"r²SCAN+rVV10": 5.17, "HSE06-D3(BJ)": 6.5}, "dipole_e_Å": 0.14, "other_bonds_since_the_reactants": "Sc24–Cl122 and F101–H121 formed, and Sc24–F101 parted"}, {"state": "the surface after the step", "is": "a minimum", "lengths_Å": {"Cl122–Sc23": 2.66}, "bonded_neighbours_Å": {"Sc23": "F70 1.98, F98 2.00, F92 2.00, F97 2.05, F99 2.08, Cl122 2.66", "Sc24": "F99 2.02, F73 2.02, F94 2.03, F100 2.03, F101 2.11, Cl122 2.51", "Cl122": "Sc24 2.51, Sc23 2.66"}, "bader_charges_e": {"Sc23": 2.26, "Sc24": 2.25, "Cl122": -0.7}, "gap_eV": {"r²SCAN+rVV10": 4.98, "HSE06-D3(BJ)": 6.31}, "band_edges_from_the_vacuum_eV": {"r²SCAN+rVV10": {"highest_filled": -8.9, "lowest_empty": -3.92}, "HSE06-D3(BJ)": {"highest_filled": -9.6, "lowest_empty": -3.29}}, "dipole_e_Å": 0.19, "other_bonds_since_the_reactants": "Sc24–Cl122 formed"}, {"state": "the leaving gas", "is": "a molecule of HF", "lengths_Å": {"H121–F112": 0.92}, "stiff_vibrations_per_cm": [4093], "bonded_neighbours_Å": {"F112": "H121 0.92", "H121": "F112 0.92"}, "bader_charges_e": {"F112": -0.72, "H121": 0.72}, "homo_lumo_gap_eV": {"r²SCAN+rVV10": 9.74, "HSE06-D3(BJ)": 10.74}}]}, "structures": {"about": "Positions in Å of the reacting groups and the atoms that hold them, with the vacuum along +z. The minima and saddles are r²SCAN+rVV10's. The slab is periodic in its plane, so two bonded atoms may be printed a cell apart.", "the path's start": "Sc23 8.90 1.23 16.01; Sc24 7.64 -2.54 16.19; F70 8.88 1.44 14.02; F73 7.62 -2.89 14.19; F92 10.81 0.59 15.91; F94 9.55 -3.23 16.27; F97 9.53 3.12 16.28; F98 7.00 1.87 16.07; F99 8.25 -0.70 15.69; F100 5.69 -1.94 16.15; F101 6.99 -4.47 16.44; F112 7.81 -1.90 18.09; H121 8.22 -0.86 18.28; Cl122 8.79 0.59 18.45", "the saddle": "Sc23 8.85 1.10 15.91; Sc24 7.71 -2.36 16.18; F70 8.93 1.55 13.98; F73 7.64 -2.95 14.20; F92 10.78 0.54 15.95; F94 9.57 -3.20 16.39; F97 9.50 3.01 16.33; F98 6.99 1.85 16.06; F99 8.23 -0.72 15.11; F100 5.75 -1.87 16.25; F101 7.03 -4.41 16.24; F112 7.48 -3.15 18.40; H121 8.13 -3.73 18.72; Cl122 8.38 -0.46 17.85", "the path's end": "Sc23 8.90 1.24 15.86; Sc24 7.80 -2.06 16.09; F70 8.99 1.75 13.94; F73 7.58 -2.94 14.25; F92 10.79 0.57 15.92; F94 9.57 -3.08 16.13; F97 9.53 3.06 16.36; F98 6.98 1.79 16.00; F99 8.34 -0.53 14.95; F100 5.79 -1.76 15.97; F101 6.77 -5.58 17.49; F112 7.26 -3.37 17.55; H121 7.03 -4.44 17.59; Cl122 8.38 -0.36 17.81", "the deeper bound state": "Sc23 8.81 1.05 15.90; Sc24 7.70 -2.40 16.06; Sc25 6.44 -6.28 16.00; F70 8.90 1.56 13.99; F73 7.63 -3.01 14.14; F92 10.73 0.51 16.02; F94 9.57 -3.21 16.26; F97 9.50 3.00 16.27; F98 6.98 1.82 16.15; F99 8.22 -0.71 15.03; F100 5.74 -1.86 16.13; F101 7.05 -4.32 16.36; F111 9.32 -7.43 17.98; F112 7.16 -6.65 17.92; H121 8.14 -7.02 18.02; Cl122 8.27 -0.68 17.83"}, "notes_on_the_results": {"doubts": ["Off the path, the search met a minimum at -1.01 eV in r²SCAN+rVV10, in which bonds have already changed (H121–Cl122 parted). So there may be an easier way, and no value counts from it.", "At the path's start H121–Cl122 parted already. No saddle was located for that, and one may lie higher.", "One of the potential's lowest adsorbed complexes reacted as DFT relaxed it, by this step or another, so there may be a way with no barrier."]}, "run_times": ["search for a molecule's low forms with the learned potential OrbMol-v2, 2 runs (2 atoms): 9 to 16 s each on 8 vCPUs (AMD EPYC).", "search for the step's paths with the learned potential PET-MAD and D3(BJ), 2 runs (122 atoms): 2,679 to 4,474 s each on 16 vCPUs (AMD EPYC, Intel Xeon).", "r²SCAN+rVV10 relaxation, with the learned potential PET-MAD choosing the steps, 15 runs (120 to 122 atoms): 48 to 224 s each on 16 vCPUs (AMD EPYC, Intel Xeon).", "r²SCAN+rVV10 single point, with a search for lower electronic states, 21 runs (120 to 122 atoms): 78 to 373 s each on 16 vCPUs (AMD EPYC, Intel Xeon).", "r²SCAN+rVV10 relaxation of a molecule in the DFT code, with the learned potential PET-MAD choosing the steps, 4 runs (2 atoms): 9 to 16 s each on 8 vCPUs (AMD EPYC).", "r²SCAN+rVV10 single point of a molecule in the DFT code, with a search for lower electronic states, 6 runs (2 atoms): 13 to 37 s each on 8 vCPUs (AMD EPYC).", "r²SCAN+rVV10 search for saddles and their ends in the DFT code, with the learned potential PET-MAD choosing the steps, 2 runs (122 atoms): 842 to 1,512 s each on 16 vCPUs (AMD EPYC, Intel Xeon).", "rev-vdW-DF2 single point of a molecule in the DFT code, with a search for lower electronic states, 4 runs (2 atoms): 14 to 21 s each on 8 vCPUs (AMD EPYC).", "RPBE single point of a molecule in the DFT code, with a search for lower electronic states, 4 runs (2 atoms): 8 to 9 s each on 8 vCPUs (AMD EPYC).", "HSE06-D3(BJ) single point of a molecule in the DFT code, with a search for lower electronic states, 4 runs (2 atoms): 13 to 19 s each on 8 vCPUs (AMD EPYC).", "ωB97M-V single point of a molecule in the DFT code, with a search for lower electronic states, 4 runs (2 atoms): 36 to 66 s each on 8 vCPUs (AMD EPYC).", "rev-vdW-DF2 single point, with a search for lower electronic states, 6 runs (120 to 122 atoms): 55 to 143 s each on 16 vCPUs (AMD EPYC, Intel Xeon).", "RPBE single point, with a search for lower electronic states, 6 runs (120 to 122 atoms): 38 to 96 s each on 16 vCPUs (AMD EPYC, Intel Xeon).", "HSE06-D3(BJ) single point, with a search for lower electronic states, 2 runs (120 to 122 atoms): 691 to 853 s each on 16 vCPUs (AMD EPYC 9755, Intel Xeon).", "ωB97M-V single point, with a search for lower electronic states, 2 runs (120 to 122 atoms): 1,162 to 4,177 s each on 16 vCPUs (AMD EPYC, AMD EPYC 9755).", "rev-vdW-DF2 single points on 4 structures in the DFT code, with a search for lower electronic states, 2 runs (122 atoms): 199 to 590 s each on 16 vCPUs (AMD EPYC, Intel Xeon).", "RPBE single points on 4 structures in the DFT code, with a search for lower electronic states, 2 runs (122 atoms): 255 to 260 s each on 16 vCPUs (AMD EPYC, Intel Xeon).", "HSE06-D3(BJ) single points on 4 structures in the DFT code, with a search for lower electronic states, 2 runs (122 atoms): 1,423 to 4,819 s each on 16 vCPUs (AMD EPYC, Intel Xeon).", "ωB97M-V single points on 4 structures in the DFT code, with a search for lower electronic states, 2 runs (122 atoms): 9,837 to 14,556 s each on 16 vCPUs (Intel Xeon).", "r²SCAN+rVV10 force constants by finite differences in the DFT code, 10 runs (120 to 122 atoms): 694 to 2,987 s each on 16 vCPUs (AMD EPYC, Intel Xeon, Intel Xeon Platinum 8488C).", "r²SCAN+rVV10 force constants by finite differences in the DFT code, 2 runs (2 atoms): 25 to 41 s each on 8 vCPUs (AMD EPYC).", "HSE06-D3(BJ) single point, with a search for lower electronic states, 3 runs (120 to 122 atoms): 19 to 24 s each on one H100.", "ωB97M-V single point, with a search for lower electronic states, 2 runs (122 atoms): 48 to 51 s each on one H100.", "search for bound states with the learned potential PET-MAD and D3(BJ) (122 atoms): 223 s on 16 vCPUs (Intel Xeon).", "ωB97M-V single point, with a search for lower electronic states, 2 runs (120 atoms): 54 to 58 s each on one H200.", "search for low forms with the learned potential PET-MAD and D3(BJ) (120 atoms): 970 s on 16 vCPUs (AMD EPYC).", "HSE06-D3(BJ) single point, with a search for lower electronic states (120 atoms): 16 s on one H200.", "r²SCAN+rVV10 relaxation of a molecule in the DFT code, with the learned potential OrbMol-v2 choosing the steps, 2 runs (2 atoms): 12 to 13 s each on 16 vCPUs (AMD EPYC)."]}